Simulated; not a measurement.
{"film": "amorphous InGaZnO₄ of low density (4.75 g/cm³)", "defect": "one H in an oxygen vacancy", "method": "Plane-wave PAW DFT in VASP 6.6.1, with the potentials In_d, Ga_d_GW, Zn, O and H, at 450 eV, in a periodic amorphous cell of about 72 metal atoms, made self-consistent at the one k-point (¼, ¼, ¼). Each run begins with a rough one in PBEsol, which in a charged cell gives a BRMIX warning, as it starts from neutral atoms. Every run is a single point at a structure that r²SCAN relaxed in our DFT code, in a cell that a learned potential had quenched. A defect's structure is a minimum from a search about one site. It needn't be the lowest there, nor its charge the stable one. The cell has one defect for about 100 O, and a uniform background cancels any charge. Its O are matched to the perfect film's by the least movement, which also names any vacant site, and a distance from the defect is from the nearest of that site and its H. r²SCAN and LAK are meta-GGAs, and HSE06 is a screened hybrid. A quadrupole coupling, as NMR sees it, is C_Q = eQV_zz/h, where V_zz is the largest principal value in size of the electric field gradient at the nucleus, with the atoms at rest and no spin. η is that tensor's asymmetry, from 0 to 1, and near 1 the sign of C_Q means little. Q is 2.85783 for ²H, −25.58 for ¹⁷O, 772 for ¹¹⁵In, 107 for ⁷¹Ga and 122 for ⁶⁷Zn, in mb (Pyykkö, Mol. Phys. 116, 1328, 2018), the last good to 8%. The cores are frozen, so their polarisation is left out. The atoms described are any H, any hydroxyl's O, the nearest metal to any H on metal and, where electrons are trapped, the nearby metal or pair of metals whose spheres gain most s electrons in r²SCAN. Beside an H, those must also match the metals that hold the electrons in our DFT code. If that leaves no O or no metal, the most changed one is added, which is that within 4 Å whose 1s level the defect moves most, up or down. In, Ga and Zn count as bonded to O within 2.65, 2.35 and 2.5 Å, and to H within 2.45, 2.2 and 2.25, and H to O within 1.3.", "film's_making": "The film is modelled by 8 cubic, periodic and stoichiometric cells of 168 atoms, with no surface and no hydrogen of their own. A learned potential cooled each from a melt, at 10 K/ps from 1,900 to 700 K, in a swollen box that it then released, which left it less dense, with wider voids. r²SCAN relaxed the cells to zero pressure, though a cube keeps a shear stress of about 1 GPa, and aged them: it put a vacancy (neutral, and +2) or a proton at each O, or a hydride beside each metal atom, relaxed, undid that and relaxed again, and kept any form that was over 0.04 eV lower with no O–O or metal–metal bond. A wider search can still find lower ones. A sputtered or ALD film isn't made so, and its structure may differ.", "known_errors": "Against PySCF's r²SCAN with all electrons in 11 small molecules, the gradients at In, Ga and Zn were on average 10 to 12% too small with the usual potentials, and 2 to 4% with semicore ones, which free the next s and p shells. With either they were about 4% too small at O, and 3% too large at H. In four cells of amorphous InGaZnO₄, semicore potentials raised In's by 10%, Ga's by 9% and Zn's by 4%. No value here is corrected for that. In five defects' cells with the usual potentials, a cutoff of 600 eV or four k-points moved an element's in r²SCAN by under 1% on average. No larger cell was tried, and no second code has repeated a film.", "lab_check": "Against seven measured couplings of Zn, Ga and O in crystalline oxides and hydroxides, r²SCAN's median miss was 20%, which misses our bar of 15%, LAK's 20% and HSE06's 18%. r²SCAN's were 20 to 26% too small at three Ga, 43% at the one Zn, and up to 17% too large at three O. With semicore potentials, which we tried afterwards, its median miss was 18%. We found none at In or H, or in a film.", "series": "Quadrupole couplings: single H atoms in oxygen vacancies in amorphous InGaZnO₄ of low density (4.75 g/cm³)", "cell": {"name": "cell 7, site 130", "atoms_with_no_defect": "In24 Ga24 Zn24 O96", "side_Å": 13.74, "film's_density_g/cm³": 4.75}, "charge": "−1", "hydrogen_is": "H on metal", "metals_about_the_vacant_site_in_the_perfect_film": "In2Ga", "atoms_within_4_Å_of_the_defect_or_described_below,_by_their_numbers_in_this_cell,_xyz_in_Å": "the vacant site: -0.03 0.51 -0.01; H 167: 0.00 0.00 0.00; Ga 39: -0.84 -0.29 1.33; In 20: -0.07 0.12 -2.22; O 112: 0.01 2.18 -1.99; O 87: -2.20 1.00 1.39; Zn 61: 1.82 0.48 1.95; O 119: 0.17 -0.20 2.88; O 139: 0.93 -1.78 -2.09; O 85: -1.55 -1.95 1.50; O 129: 2.69 1.59 0.61; Ga 45: -1.35 2.64 1.69; O 107: -1.83 -0.95 -2.29; O 140: 0.25 2.47 2.55; In 18: 2.12 2.64 -1.19; O 120: 2.65 -1.26 1.47; O 158: -1.26 3.85 0.34; Ga 38: 0.71 -3.48 -1.43; Zn 59: -0.94 3.94 -1.54; Zn 60: -3.09 -2.32 0.52; O 108: -1.10 -3.68 -1.06", "about_this_form": ["In r²SCAN this form's highest filled level lies over the conduction edge or within 0.3 eV of it, so in a larger cell the band may take its electrons.", "Its H is bonded as at charge +1, and metals nearby trap the two further electrons. Except in Ga-rich films with no In, such forms nearly always lie over their site's form at +1 in HSE06, even with the Fermi level at the conduction edge."], "nuclei": [{"nucleus": "²H of atom 167", "is": "an H on metal", "neighbours_(and_how_many_O_each_metal_has)": "Ga at 1.60 Å (3 O), In at 2.23 Å (4 O); nearest O at 2.79 and 2.89 Å", "C_Q_MHz": {"r²SCAN": 0.076, "LAK": 0.079, "HSE06": 0.077}, "η": {"r²SCAN": 0.1, "LAK": 0.1, "HSE06": 0.11}}, {"nucleus": "¹⁷O of atom 158", "is": "the most changed O within 4 Å", "neighbours_(and_how_many_O_each_metal_has)": "Ga at 1.81 Å (4 O), Zn at 1.92 Å (4 O), In at 2.12 Å (5 O)", "from_the_defect_Å": 3.58, "in_the_perfect_film": "Ga at 1.87 Å (4 O), Zn at 2.00 Å (4 O), In at 2.25 Å (5 O), In at 2.39 Å (6 O)", "moved_from_there_Å": 0.35, "in_the_perfect_film_in_r²SCAN": {"C_Q_MHz": 4.32, "η": 0.5}, "C_Q_MHz": {"r²SCAN": 4.47, "LAK": 4.2, "HSE06": 4.62}, "η": {"r²SCAN": 0.46, "LAK": 0.46, "HSE06": 0.45}}, {"nucleus": "⁷¹Ga of atom 39", "is": "the nearest metal to an H on metal", "neighbours": "O at 1.81, 1.85 and 1.87 Å; H at 1.60 Å; nearest metal Zn at 2.84 Å", "from_the_defect_Å": 1.6, "in_the_perfect_film": "O at 1.81, 1.82, 1.87 and 1.89 Å; nearest metal Zn at 2.87 Å", "moved_from_there_Å": 0.11, "in_the_perfect_film_in_r²SCAN": {"C_Q_MHz": -17.0, "η": 0.41}, "C_Q_MHz": {"r²SCAN": -12.2, "LAK": -12.0, "HSE06": -12.4}, "η": {"r²SCAN": 0.71, "LAK": 0.73, "HSE06": 0.75}}, {"nucleus": "¹¹⁵In of atom 18", "is": "a metal with a share of the trapped electrons", "neighbours": "O at 2.16, 2.19 and 2.30 Å; nearest metal In at 2.90 Å", "from_the_defect_Å": 3.25, "in_the_perfect_film": "O at 2.08, 2.10, 2.12, 2.16 and 2.25 Å; nearest metal Ga at 3.04 Å", "moved_from_there_Å": 1.64, "s_electrons_gained_in_r²SCAN": 0.24, "in_the_perfect_film_in_r²SCAN": {"C_Q_MHz": 217, "η": 0.73}, "C_Q_MHz": {"r²SCAN": -324, "LAK": -326, "HSE06": -347}, "η": {"r²SCAN": 0.27, "LAK": 0.28, "HSE06": 0.27}}], "other_atoms_within_4_Å": {"columns": "the atom (and its neighbours), its distance from the defect in Å, C_Q in MHz in the perfect film in r²SCAN, the same here in r²SCAN, LAK and HSE06, and η here in r²SCAN", "rows": ["In 20 (4 O and 1 H, was 5 O) 2.23 273 248 243 264 0.88", "O 112 (In3Zn, was In3) 2.59 4.82 -4.37 -3.94 -4.77 0.22", "O 87 (Ga3) 2.63 5.65 5.89 5.40 6.12 0.39", "Zn 61 (4 O) 2.69 16.0 -17.8 -18.1 -18.5 0.76", "O 119 (InGaZn) 2.89 -2.90 -3.34 -3.18 -3.50 0.81", "O 139 (In2Ga) 2.90 4.36 4.64 4.31 4.79 0.90", "O 85 (InGaZn) 2.90 5.07 5.21 4.74 5.47 0.24", "O 129 (In2Zn) 2.99 4.22 5.53 5.09 5.69 0.12", "Ga 45 (4 O) 3.03 12.4 15.3 15.3 16.0 0.62", "O 107 (In2Ga) 3.08 5.33 5.24 4.82 5.50 0.42", "O 140 (InGaZn) 3.24 3.62 3.42 3.28 3.56 0.88", "O 120 (GaZn2) 3.28 -4.43 -4.66 -4.30 -4.85 0.93", "Ga 38 (4 O) 3.83 -9.2 -10.3 -10.2 -10.4 0.14", "Zn 59 (4 O) 3.87 24.2 16.4 16.6 16.4 0.57", "Zn 60 (3 O) 3.90 50.1 49.4 50.1 50.1 0.66", "O 108 (Ga2Zn) 3.98 4.98 4.73 4.43 4.91 0.44"]}, "run_times": ["r²SCAN ground state, with core levels and field gradients, in VASP, 2 runs (168 atoms): 921 to 931 s each on 16 vCPUs (AMD EPYC).", "LAK ground state, with core levels and field gradients, in VASP (168 atoms): 1,366 s on 16 vCPUs (AMD EPYC).", "HSE06 ground state, with core levels and field gradients, in VASP (168 atoms): 3,873 s on 16 vCPUs (AMD EPYC)."]}